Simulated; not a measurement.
{"formula": "CrFe3Ir12", "space_group": "P4/mmm", "property": "magnetic moments under pressure", "method": {"name": "r²SCAN, from cells of slightly less and more volume with the shape and atoms relaxed, at 0 K", "program": "dft", "known_error": "In our tests of r²SCAN on three strongly magnetic metals, the net moment's fall with pressure was within 12% of the measured one in two of them, but three times too small in YFe₂, and in 29 crystals whose d ln m/d ln V was 1 or more, another meta-GGA found no magnetic order in half, and typically differed by a factor of two in the rest."}, "notes": ["The values leave out spin–orbit coupling.", "The remaining notes are on the crystal's structure and ground state.", "r²SCAN puts the magnetic metals Cr, Fe and Co too low in energy beside many of their compounds, so one that has been made can seem unstable, most of all where that element is among its competing phases.", "r²SCAN can give a metal moments that are too large, or that the real one lacks, and can choose the wrong order."], "values": {"log_moment_slope_with_log_volume": 1.31, "hydrostatic_bulk_modulus_GPa": 305}, "structure": {"cell": {"a": 3.81, "c": 15.198}, "sites": [["Cr", "1a", 0, 0, 0], ["Fe", "1b", 0, 0, 0.5], ["Fe", "2g", 0, 0, 0.2534], ["Ir", "1c", 0.5, 0.5, 0], ["Ir", "1d", 0.5, 0.5, 0.5], ["Ir", "2h", 0.5, 0.5, 0.2494], ["Ir", "4i", 0, 0.5, 0.1236], ["Ir", "4i", 0, 0.5, 0.375]], "relaxed_in": "r²SCAN", "starting_structure": "a calculated one from the Alexandria database"}, "ground_state": {"method": "r²SCAN", "program": "dft", "energy_above_hull_meV_per_atom": 25, "magnetic_order": "ferrimagnetic"}, "notes_on_the_results": {"notes": ["With 2% less and more volume (steps of 0.02 in ln V), and the shape and atoms relaxed, in the same magnetic order, the pressure changes by +6.40 and −5.80 GPa, which is a bulk modulus of 305 GPa. Each 1% of volume changes a by 0.34% and c by 0.33%.", "The integral of the spin density's size, which is 0.93 μB per atom, changes by −2.66% when squeezed and by +2.59% when stretched, so d ln m/d ln V is 1.31. The net moment changes by −0.032 and +0.028 μB per formula unit."]}, "run_times": {"this_property": ["r²SCAN relaxation in a fixed cell, 5 runs (16 atoms, 392 k-points, spin-polarised): from 37 s (1 step) to 82 s (3 steps) on 16 vCPUs (Intel Xeon), summing to 4.8 min."]}}